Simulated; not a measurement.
{"formula": "Fr2LiAcBr6", "space_group": "Fm-3m", "property": "band gap", "method": {"name": "HSE06, without phonons or spin–orbit coupling, but for the values that name the coupling", "program": "dft"}, "notes": ["The change that spin–orbit coupling makes to the gap is from HSE06 made self-consistent with it.", "The remaining notes are on the crystal's structure and ground state.", "Nearly all the compounds of Fr from which the hull is built are copies of like elements' compounds, so a missing competing phase is likelier than usual."], "values": {"band_gap_eV": 5.36, "gap_type": "direct", "valence_top_at": "Γ", "conduction_bottom_at": "Γ", "least_direct_gap_eV": 5.36, "band_gap_with_spin_orbit_eV": 5.26, "least_direct_gap_with_spin_orbit_eV": 5.26}, "structure": {"cell": {"a": 11.39}, "sites": [["Fr", "8c", 0.25, 0.25, 0.25], ["Li", "4a", 0, 0, 0], ["Ac", "4b", 0.5, 0.5, 0.5], ["Br", "24e", 0.2374, 0, 0]], "relaxed_in": "r²SCAN+rVV10", "starting_structure": "a guess, made by putting other elements into another crystal's structure, with its cell estimated from like compounds, by learned potentials and a fit to DFT's volumes"}, "ground_state": {"method": "r²SCAN+rVV10", "program": "dft", "energy_above_hull_meV_per_atom": 26, "band_gap_eV": 4.83, "band_gap_with_spin_orbit_eV": 4.74, "magnetic_order": "none"}, "notes_on_the_results": {"on_the_method": {"known_error": "In our tests on ten ionic halides to which it gave 4 to 6 eV, HSE06 was 1.1 to 2.6 eV narrower than the measured band gap."}}, "run_times": {"this_property": ["HSE06 single point with band energies (10 atoms, 16 k-points, bands at 2 k-points): 19 s on 16 vCPUs (Intel Xeon).", "HSE06 single point (10 atoms, 2×2×2 k-mesh): 12 s on 16 vCPUs (Intel Xeon).", "HSE06+SOC single point (10 atoms, 2×2×2 k-mesh): 2.7 min on 32 vCPUs (Intel Xeon).", "Together these used 95 vCPU-minutes."]}}